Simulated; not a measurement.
{"formula": "La6Co2Bi", "space_group": "Immm", "property": "relaxed structure and formation energy", "method": {"name": "r²SCAN", "program": "dft", "known_error": "On alloys and other crystals with few anions or none in our tests, it missed measured formation enthalpies by 0.05 eV per atom and volumes by 1.5% on average. Its competing phases and elements may have used any of our builds. Put on one zero, their energies agreed within 0.13 meV per atom in nine of ten, but about one magnetic run in fifty ended in another state."}, "notes": ["DFT took every step of the relaxation. No distortion of lower symmetry was looked for, except any that an order of spins or orbitals brings, so the crystal may be unstable against one.", "The values with spin–orbit coupling rest on a further run, with no atom moved. All the others leave it out.", "The hull is built from a list of measured and predicted phases of these elements, in the same method. Most of those were relaxed by a learned potential and then loosely by DFT, which in a few left the potential's cell as it was.", "In our tests the cohesive energies of 22 transition metals missed by 0.4 eV per atom on average, and a compound carries its elements' errors in proportion.", "Without spin–orbit coupling, which lowers free atoms of Tl, Pb, Bi and Po, the cohesive energy is too high.", "The states at the Fermi level are averaged over about 0.1 eV.", "A label such as La1 counts that element's sites, in the structure's order.", "The formation energy is relative to double hcp La, ferromagnetic fcc Co (lower in r²SCAN than its usual form) and rhombohedral Bi.", "Our list of phases has no other structure of this formula, so none was compared.", "r²SCAN puts the magnetic metals Cr, Fe and Co too low in energy beside many of their compounds, so one that has been made can seem unstable, most of all where that element is among its competing phases. In our tests, the formation energies of CoSb, Co₂P, Zr₂Co, HfCo₂, FeGe, FeSi and Cr₃Si lay about 0.1 to 0.2 eV per atom above measured ones, but those of Pt's alloys with Cr or Fe (CrPt₃, FePt, FePt₃ and Fe₃Pt) lay about as far below."], "structure": {"cell": {"a": 9.43, "b": 10.414, "c": 11.049}, "sites": [["La", "8l", 0, 0.1995, 0.2725], ["La", "8m", 0.3067, 0, 0.3257], ["La", "8n", 0.1913, 0.1752, 0], ["Co", "4g", 0, 0.3647, 0], ["Co", "4i", 0, 0, 0.1403], ["Bi", "2b", 0, 0.5, 0.5], ["Bi", "2c", 0.5, 0.5, 0]], "relaxed_in": "r²SCAN", "before_relaxation": {"source": "a calculated one from the Alexandria database", "space_group": "Immm", "cell": {"a": 9.448, "b": 10.5, "c": 10.913}, "sites": [["La", "8l", 0, 0.2062, 0.277], ["La", "8m", 0.3046, 0, 0.3228], ["La", "8n", 0.1908, 0.1755, 0], ["Co", "4g", 0, 0.37, 0], ["Co", "4i", 0, 0, 0.1358], ["Bi", "2b", 0, 0.5, 0.5], ["Bi", "2c", 0.5, 0.5, 0]]}}, "values": {"formation_energy_eV_per_atom": -0.231, "energy_above_hull_meV_per_atom": 122, "cohesive_energy_eV_per_atom": 4.16, "band_gap_eV": 0.0, "states_at_fermi_level_per_eV_per_atom": 0.84, "unenhanced_sommerfeld_coefficient_mJ_per_K2_per_mol_of_atoms": 1.98, "density_g_per_cm3": 7.1, "volume_Å3_per_atom": 30.14, "magnetic_order": "none", "formation_energy_with_spin_orbit_eV_per_atom": -0.226, "band_gap_with_spin_orbit_eV": 0.0, "states_at_fermi_level_with_spin_orbit_per_eV_per_atom": 0.85, "dimensions_of_bonding": 3, "is_polar": false, "nearest_neighbours_Å": {"La–Co": 2.54, "La–Bi": 3.26}, "neighbours": {"La1": "2 Co at 2.54 and 3.47 Å, 2 Bi at 3.26 and 4.01 Å and 6 La (2 at 3.52, 2 at 3.61 and 2 at 3.78 Å)", "La2": "3 Co (2 at 3.00 and 1 at 3.54 Å, the nearest two 56° apart), 2 Bi at 3.48 and 4.03 Å and 8 La at 3.61 to 3.89 Å", "La3": "3 Co (1 at 2.67 and 2 at 3.00 Å), 1 Bi at 3.44 Å and 6 La at 3.52 to 3.89 Å", "Co1 and Co2": "8 La (2 at 2.54 to 2.67, 4 at 3.00 and 2 at 3.47 to 3.54 Å) and 1 Co at 2.82 to 3.10 Å", "Bi1": "12 La (4 at 3.44, 4 at 4.01 and 4 at 4.03 Å) [distorted icosahedron]", "Bi2": "8 La (4 at 3.26 and 4 at 3.48 Å)"}, "shortest_distances_of_other_pairs_Å": {"Co–Bi": 3.97}, "lowest_mixture_of_other_formulas": [{"formula": "La3CoBi", "space_group": "Pnma", "share_of_atoms": 0.556, "formation_energy_eV_per_atom": -0.593, "structure_is_by_analogy": true}, {"formula": "La4Co", "space_group": "I4_1/amd", "share_of_atoms": 0.37, "formation_energy_eV_per_atom": -0.05, "structure_is_from": "Alexandria"}, {"formula": "LaCo", "space_group": "P6_3/mmc", "share_of_atoms": 0.074, "formation_energy_eV_per_atom": -0.07, "structure_is_from": "our own calculations"}], "energy_above_that_mixture_meV_per_atom": 122, "lower_form_from_a_second_start": {"space_group": "Immm", "cell": {"a": 9.567, "b": 10.252, "c": 11.15}, "sites": [["La", "8l", 0, 0.202, 0.2725], ["La", "8m", 0.2952, 0, 0.3198], ["La", "8n", 0.1914, 0.177, 0], ["Co", "4g", 0, 0.3886, 0], ["Co", "4i", 0, 0, 0.1362], ["Bi", "2b", 0, 0.5, 0.5], ["Bi", "2c", 0.5, 0.5, 0]]}}, "notes_on_the_results": {"notes": ["Started from a learned potential's guess instead, DFT relaxes the crystal into another form, with space group Immm and 30.38 Å³ per atom, which is 6 meV per atom lower, and which the energy above the hull doesn't count. That form is antiferromagnetic, with moments of up to 1.05 μB within atomic spheres.", "Neighbours in that form: La1 has 1 Co at 2.57 Å, 2 Bi at 3.27 and 3.97 Å and 6 La (2 at 3.54, 2 at 3.56 and 2 at 3.77 Å) [1 more Co at 3.59 Å]. La2 has 3 Co (2 at 3.03 and 1 at 3.49 Å, the nearest two 44° apart), 2 Bi at 3.47 and 4.07 Å and 10 La at 3.54 to 4.12 Å. La3 has 3 Co (1 at 2.84 and 2 at 2.99 Å), 1 Bi at 3.47 Å and 6 La at 3.56 to 3.88 Å. Co1 has 1 Co at 2.28 Å and 6 La (2 at 2.84 and 4 at 3.03 Å). Co2 has 8 La (2 at 2.57, 4 at 2.99 and 2 at 3.49 Å, the nearest two 107° apart) and 1 Co at 3.04 Å. Bi1 has 12 La (4 at 3.47, 4 at 3.97 and 4 at 4.07 Å) [distorted icosahedron]. Bi2 has 8 La (4 at 3.27 and 4 at 3.47 Å).", "The other values and the later notes are of the crystal, and not of that form.", "No lower state came from starting with parallel or opposed spins."]}, "run_times": {"relaxation_and_ground_state": ["The learned potential PET-OMat, first guess at the structure, which DFT may not use (18 atoms): 11 s on 4 vCPUs (AMD EPYC).", "r²SCAN single point, 2 runs (18 atoms, spin-polarised): 28 s (16 k-points) and 47 s (3×3×3 k-mesh) on 4 vCPUs (AMD EPYC).", "r²SCAN single point, 26 runs: from 6 s (18 atoms, 96 k-points, light settings) to 3.8 min (36 atoms, 96 k-points, spin-polarised) on 16 vCPUs, summing to 22 min.", "r²SCAN relaxation, 4 runs (18 atoms): from 13 s (72 k-points, 5 steps) to 56 s (72 k-points, spin-polarised, 8 steps) on 16 vCPUs (AMD EPYC), summing to 1.9 min.", "r²SCAN single point (36 atoms, 48 k-points, spin-polarised, light settings): 4.3 min on 16 vCPUs (Intel Xeon).", "r²SCAN single point with band energies (18 atoms, 96 k-points, bands at 90 k-points): 25 s on 16 vCPUs (AMD EPYC).", "r²SCAN single point with density of states (18 atoms, 32 k-points, 256-point k-mesh for the density of states): 17 s on 16 vCPUs (AMD EPYC).", "r²SCAN+SOC single point with density of states (18 atoms, 32 k-points, 256-point k-mesh for the density of states): 54 s on 16 vCPUs (AMD EPYC).", "Together these used 8.0 vCPU-hours."]}}